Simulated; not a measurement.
{"formula": "Bi2O2S", "space_group": "I4/mmm", "property": "point defect", "of": {"defect": "S vacancy"}, "method": {"name": "DD-RSH-CAM supercell at one k-point, with the atoms held where r²SCAN left them after a search in PBEsol, and corrected for its size", "program": "VASP 6.6.1, with our DFT code for the band gap and the permittivities, and pydefect 0.10.1 for the correction", "known_error": "Seven anion vacancies' levels were 0.2 eV from measured ones on average."}, "notes": ["The remaining notes are on the crystal's structure and ground state.", "Without spin–orbit coupling, the gap in r²SCAN of a compound of Pb, Bi or Po can be far wider than the real one, as it is in PbTe and Bi₂Te₃.", "With spin–orbit coupling a gap in r²SCAN is usually too narrow, so it needn't be nearer the real one than the gap without."], "caution": "Some of these results are doubtful; see the notes after them.", "values": {"host_band_gap_eV": 1.52, "stable_charges": [2, 1, 0], "further_charges_may_be_stable": true, "transition_levels": [{"charges": "+2/+1", "above_valence_band_eV": 1.52, "below_conduction_band_eV": 0.0, "kind": "shallow donor"}, {"charges": "+1/0", "above_valence_band_eV": 1.52, "below_conduction_band_eV": 0.0, "kind": "shallow donor"}]}, "structure": {"cell": {"a": 3.839, "c": 12.029}, "sites": [["Bi", "4e", 0, 0, 0.356], ["O", "4d", 0, 0.5, 0.25], ["S", "2a", 0, 0, 0]], "relaxed_in": "r²SCAN", "starting_structure": "a calculated one from the Alexandria database"}, "ground_state": {"method": "r²SCAN", "program": "our DFT code", "energy_above_hull_meV_per_atom": 0, "magnetic_order": "none"}, "notes_on_the_results": {"notes": ["By its imaginary polar vibration the perfect crystal would distort at 0 K, and these numbers are for the undistorted form.", "Charges from +2 to 0 were calculated, in a supercell of 60 atoms whose images lie 10.9 Å apart. There, at one mean-value k-point, away from Γ, VASP relaxed five defect structures with PBEsol, and then, with r²SCAN, the best at each charge that the defect held. A relaxation stops, often at its first step in the second functional, once it is predicted to gain under 4 meV more in the first or 8 meV in the second, and that gain is counted. One that runs out of steps may have up to 50 meV left. The size correction (after Kumagai and Oba) uses a static permittivity taken as over 200. In our DFT code's perturbation theory with r²SCAN a polar vibration is imaginary, at 36i cm⁻¹, so the crystal has no static permittivity of its own, and that vibration is taken as real and very soft.", "VASP then ran DD-RSH-CAM on two of the defect's structures and on the perfect cell, with the atoms held. Those are the states that were stable in r²SCAN or might become so, and the hybrid hasn't tested any other charge. The valence-band top is the perfect cell's highest level, moved by r²SCAN's step from its k-point to the true top, and the gap of 1.5 eV is DD-RSH-CAM's by our DFT code. These values leave out spin–orbit coupling, which narrows the ground state's gap by 0.27 eV. DD-RSH-CAM's share of exact exchange falls from 100% at short range to 10% at long range, which is the inverse of the crystal's electronic permittivity, and is half way between at 0.4 Å.", "As the Fermi level rises through the gap, the defect's charge goes from +2 to +1, then 0. (+2/+1) is shallow: no deeper state of its electron was found, and a hydrogen-like model with a calculated band mass of 0.22 free-electron masses binds it by under 0.01 eV. (+1/0) is shallow: no deeper state of its electron was found, and a hydrogen-like model with a calculated band mass of 0.22 free-electron masses binds it by under 0.01 eV. No negative state was found to be stable in the gap.", "Counting from the valence-band top, the study from r²SCAN's energies, in HSE06's gap of 1.6 eV, has (+2/+1) shallow, under 0.01 eV from the conduction-band bottom by a hydrogen-like model; (+1/0) shallow, under 0.01 eV from the conduction-band bottom by a hydrogen-like model.", "At a charge of +2, its 8 nearest Bi (at first 3.22 Å away) move about 0.1 Å outwards, its 8 nearest O (at first 3.57 Å away) move by under 0.05 Å on average, and its 4 nearest S (at first 3.84 Å away) move about 0.05 Å inwards.", "No run was made at a negative charge, since the search stops where PBEsol shows no level of the defect's own for more electrons, so such a state isn't ruled out.", "A shallow level's depth isn't the hybrid's own, since the model takes its mass and permittivity from the study in r²SCAN. In our tests on nine oxides of Zn, Cd or main-group metals, DD-RSH-CAM's gap was always wider than the measured one, by 0.7 eV on average. So this gap may be too wide, and levels may lie nearer one edge or both than is given.", "Another form of this crystal is 3 meV per atom lower, so this one may be unstable to a distortion that this supercell can't hold."]}, "run_times": {"this_property": ["Our DFT code, r²SCAN DFPT permittivity and Born charges with their ground state (5 atoms, 147 k-points, 784-point k-mesh for the density and further k-points of its own for the field's response): 36 s on 4 vCPUs (AMD EPYC).", "Our DFT code, RPA@r²SCAN dielectric matrix at one q-point with its ground state (5 atoms, 9 k-points, 796 empty bands, 150 eV screening cutoff): 8 s on 4 vCPUs (AMD EPYC).", "Our DFT code, DD-RSH-CAM single point (5 atoms, 147 k-points): 20 s on 16 vCPUs (AMD EPYC).", "Our DFT code, DD-RSH-CAM's screened stand-in single point with band energies (5 atoms, 147 k-points, bands at 6 k-points): 61 s on 16 vCPUs (AMD EPYC).", "Our DFT code, r²SCAN single point, 2 runs (5 atoms): 5 s (100 k-points) and 6 s (400 k-points) on 4 vCPUs (AMD EPYC).", "Our DFT code, HSE06 single point with band energies (5 atoms, 147 k-points, bands at 6 k-points): 42 s on 16 vCPUs (AMD EPYC).", "Our DFT code, r²SCAN single point with band energies (5 atoms, 243 k-points, bands at 4 k-points): 6 s on 4 vCPUs (AMD EPYC).", "Our DFT code, r²SCAN DFPT Γ-point phonons, permittivity and Born charges with their ground state (5 atoms, 147 k-points, 784-point k-mesh for the density and further k-points of its own for the field's response): 39 s on 4 vCPUs (AMD EPYC).", "Our DFT code, r²SCAN DFPT Γ-point phonons with their ground state (5 atoms, 800 k-points): 16 s on 16 vCPUs (AMD EPYC).", "pydefect, finite-size charge corrections, 7 runs: 2 to 3 s each on 4 vCPUs (AMD EPYC), summing to 16 s.", "Its runs, timed or not, include those on the perfect crystal, and the semilocal search for the defect's structures."]}}